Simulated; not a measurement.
{"film": "amorphous In–Ga–Zn oxide (In:Ga:Zn = 1:2:1)", "defect": "one H in an oxygen vacancy", "method": "Plane-wave PAW DFT in VASP 6.6.1, with the potentials In_d, Ga_d_GW, Zn, O and H, at 450 eV, in a periodic amorphous cell of about 72 metal atoms, made self-consistent at the one k-point (¼, ¼, ¼). Each run begins with a rough one in PBEsol, which in a charged cell gives a BRMIX warning, as it starts from neutral atoms. Every run is a single point at a structure that r²SCAN relaxed in our DFT code, in a cell that a learned potential had quenched. A defect's structure is a minimum from a search about one site. It needn't be the lowest there, nor its charge the stable one. The cell has one defect for about 100 O, and a uniform background cancels any charge. Its O are matched to the perfect film's by the least movement, which also names any vacant site, and a distance from the defect is from the nearest of that site and its H. r²SCAN and LAK are meta-GGAs, and HSE06 is a screened hybrid. A shift is a core electron's binding energy, as XPS sees it, less its element's mean in the perfect cell. An initial-state shift has no hole, and is that of the depth of r²SCAN's 1s level, for the metals too. A shift with the hole comes from the cost in total energy of taking an electron from one atom's O 1s, In 3d, Ga 2p or Zn 2p shell and out of the cell, while the valence electrons relax, without spin, and the atoms and the other core electrons are held. That cost less the 1s level's depth is set against its mean over eight O, or two atoms of that metal, drawn at random from the perfect cell, and the difference is added to the initial-state shift. A defect's cell is aligned with the perfect one on the levels of the half of the atoms that lie furthest from the defect. The atoms described are any hydroxyl's O, the nearest metal to any H on metal and, where electrons are trapped, the nearby metal or pair of metals whose spheres gain most s electrons in r²SCAN. Beside an H, those must also match the metals that hold the electrons in our DFT code. If that leaves no O or no metal, the most changed one is added, which is that within 4 Å whose 1s level the defect moves most, up or down. In, Ga and Zn count as bonded to O within 2.65, 2.35 and 2.5 Å, and to H within 2.45, 2.2 and 2.25, and H to O within 1.3.", "film's_making": "The film is modelled by 8 cubic, periodic and stoichiometric cells of 171 atoms, with no surface and no hydrogen of their own. A learned potential cooled each from a melt, at 10 K/ps from 1,900 to 700 K, at no pressure. r²SCAN relaxed the cells to zero pressure, though a cube keeps a shear stress of about 1 GPa, and aged them: it put a vacancy (neutral, and +2) or a proton at each O, or a hydride beside each metal atom, relaxed, undid that and relaxed again, and kept any form that was over 0.04 eV lower with no O–O or metal–metal bond. A wider search can still find lower ones. A sputtered or ALD film isn't made so, and its structure may differ.", "known_errors": "An initial-state shift can have the wrong sign beside a defect: in our first 450 or so defects, r²SCAN's hole added 0.4 to 1.0 eV at a hydroxyl, and took 0.3 to 1.0 eV from a metal with trapped electrons, 0.2 ± 0.1 from a hydride's metal and 0.1 ± 0.2 from an O beside a vacancy. Beside a charged defect that was alone, with no free carriers, the shifts would be roughly 0.2 eV higher for each positive charge and lower for each negative one, which can be 100% of them, and that isn't added. The few drawn atoms leave the zero of the shifts with a hole unsure by about 0.04 eV, or 8% of a shift of 0.5 eV. In five defects' cells, a cutoff of 600 eV or four k-points moved r²SCAN's shifts by at most 0.01 eV, or 2% of their mean size. Between gases, such shifts were within about 5% of those of PySCF with all electrons, though each metal had only two or three gases. No larger cell was tried, and no second code has repeated a film.", "lab_check": "Against hydroxyls' measured O 1s shifts in eight crystalline hydroxides and oxyhydroxides, r²SCAN's were 14% (0.16 eV) off on average, mostly too small, which passes our bar of 25%. LAK's and HSE06's were 12% off. In amorphous InGaZnO₄, ZnGa₂O₄ and ZnAl₂O₄, seven separations of O 1s from a metal's line, less the same in that metal's own oxide, were 92% (0.23 eV) off in r²SCAN, which misses that bar, though the sources themselves scatter by 0.1 to 0.3 eV. The shifts of metal–metal bonds in GaSe and InSe had the right sign and were 33% too small, but are too few for a test. No shift at a vacancy or a hydride was checked.", "series": "XPS shifts: single H atoms in oxygen vacancies in amorphous In–Ga–Zn oxide (In:Ga:Zn = 1:2:1)", "cell": {"name": "cell 7, site 97", "atoms_with_no_defect": "In18 Ga36 Zn18 O99", "side_Å": 12.81, "film's_density_g/cm³": 5.66}, "charge": "+1", "hydrogen_is": "H on metal", "metals_about_the_vacant_site_in_the_perfect_film": "InGa2", "atoms_within_4_Å_of_the_defect_or_described_below,_by_their_numbers_in_this_cell,_xyz_in_Å": "the vacant site: -0.01 -0.12 0.20; H 170: 0.00 0.00 0.00; Ga 26: 0.36 -0.01 -1.55; In 5: -0.15 -2.46 0.14; O 112: -2.31 -1.37 0.13; O 76: 0.59 -1.86 -1.78; O 160: 2.00 -1.81 0.73; Zn 62: 1.34 -0.87 2.48; O 103: 0.33 2.69 0.48; Zn 65: -1.93 -0.78 2.08; O 117: 2.45 0.40 -1.26; O 94: -0.37 -1.96 2.27; O 150: -2.41 1.48 -0.52; O 91: 0.14 1.64 -2.42; O 95: -1.52 -0.35 -2.48; Zn 61: 2.02 2.13 -0.26; O 104: -1.91 1.18 2.13; O 144: 0.96 1.02 2.85; Ga 48: -2.81 -0.15 -1.18; Ga 47: -0.28 2.23 2.15; In 10: -0.97 2.93 -1.08; In 13: 3.61 -1.29 -0.70", "atoms": [{"line": "O 1s of atom 112", "is": "the most changed O within 4 Å", "neighbours_(and_how_many_O_each_metal_has)": "Ga at 1.86 Å (4 O), Zn at 2.08 Å (4 O), In at 2.15 Å (6 O), In at 2.42 Å (6 O)", "from_the_defect_Å": 2.62, "in_the_perfect_film": "Ga at 1.84 Å (4 O), Zn at 2.01 Å (4 O), In at 2.11 Å (6 O), In at 2.59 Å (7 O)", "moved_from_there_Å": 0.2, "initial-state_shift_in_r²SCAN_eV": 0.19, "of_which_the_change_from_the_perfect_film_eV": 0.27, "shift_with_the_hole_eV": {"r²SCAN": -0.04, "LAK": -0.03, "HSE06": -0.04}}, {"line": "Ga 2p of atom 26", "is": "the nearest metal to an H on metal", "neighbours": "O at 1.87, 1.88, 2.12 and 2.16 Å; H at 1.59 Å; nearest metal Zn at 3.00 Å", "from_the_defect_Å": 1.59, "in_the_perfect_film": "O at 1.85, 1.87, 1.88, 2.08 and 2.14 Å; nearest metal In at 2.99 Å", "moved_from_there_Å": 0.1, "initial-state_shift_in_r²SCAN_eV": 0.14, "of_which_the_change_from_the_perfect_film_eV": 0.05, "shift_with_the_hole_eV": {"r²SCAN": -0.03, "LAK": 0.0, "HSE06": -0.05}}], "other_atoms_within_4_Å": {"columns": "the atom (and its neighbours), its distance from the defect in Å, its initial-state shift in r²SCAN, and the change in that from the perfect film, in eV", "rows": ["In 5 (6 O, was 7 O) 2.34 0.22 0.22", "O 76 (In2Ga) 2.64 -0.12 0.12", "O 160 (In2GaZn) 2.68 -0.14 0.11", "Zn 62 (4 O) 2.75 -0.38 0.08", "O 103 (InGaZn) 2.75 -0.06 -0.05", "Zn 65 (4 O) 2.76 0.15 -0.07", "O 117 (InGa2Zn) 2.79 0.63 -0.07", "O 94 (In2Zn2) 2.79 -0.02 0.07", "O 150 (InGa2) 2.88 -0.51 -0.03", "O 91 (InGaZn) 2.92 -0.18 -0.23", "O 95 (Ga3Zn) 2.93 0.11 -0.07", "Zn 61 (4 O) 2.95 0.13 -0.09", "O 104 (Ga3Zn) 3.00 0.05 -0.19", "O 144 (InGaZn) 3.05 -0.35 -0.04", "Ga 48 (4 O) 3.05 -0.12 0.06", "Ga 47 (5 O, was 4 O) 3.07 0.14 0.45", "In 10 (5 O) 3.27 -0.12 -0.08", "In 13 (6 O) 3.90 0.59 -0.10"]}, "initial-state_shifts_in_r²SCAN_of_the_cell's_98_O": {"mean_change_from_the_perfect_film_of_the_11_within_4_Å_eV": -0.01, "greatest_eV": {"here": 0.84, "at_the_same_sites_in_the_perfect_film": 0.83}, "number_over_+0.8_eV": {"here": 1, "at_the_same_sites_in_the_perfect_film": 3}}, "rough_addition_to_the_shifts_beside_the_defect_if_it_were_alone,_with_no_background_or_free_carriers,_as_a_point_charge_in_the_film's_calculated_static_permittivity_eV": 0.21, "mean_seconds_for_one_hole_on_16_vCPUs,_with_the_last_two_starting_from_r²SCAN's_orbitals": {"the start in PBEsol": 278, "r²SCAN": 488, "LAK": 547, "HSE06": 2807}, "run_times": ["r²SCAN ground state, with core levels and field gradients, in VASP, 2 runs (171 atoms): 662 to 694 s each on 16 vCPUs (AMD EPYC, Intel Xeon).", "single points with a core hole in r²SCAN, then LAK, then HSE06, in VASP, 2 runs (171 atoms): 3,853 to 4,390 s each on 16 vCPUs (AMD EPYC).", "LAK ground state, with core levels and field gradients, in VASP (171 atoms): 1,437 s on 16 vCPUs (AMD EPYC).", "HSE06 ground state, with core levels and field gradients, in VASP (171 atoms): 3,309 s on 16 vCPUs (AMD EPYC)."]}